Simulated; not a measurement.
{"formula": "SrAuAl3", "space_group": "I4mm", "property": "electric field gradients and quadrupole couplings", "method": {"name": "r²SCAN", "program": "dft", "known_error": "These runs use's own PAW data, which differ from the ground state's."}, "notes": ["The gradients are for atoms at rest. Vzz is the tensor's principal value of largest size. A coupling is the size of eQVzz/h, for the isotope's tabulated quadrupole moment Q (Stone, IAEA, INDC(NDS)-0833, 2021). A site's number counts its element's sites in the structure's order.", "Spin–orbit coupling is left out, which can move the gradients at and beside Au. In our tests it moved some heavy elements' by next to nothing, and Bi's in Bi₂Se₃ by over half."], "caution": "Some of these results are doubtful; see the notes after them.", "structure": {"cell": {"a": 4.349, "c": 11.316}, "sites": [["Sr", "2a", 0, 0, 0], ["Au", "2a", 0, 0, 0.3804], ["Al", "2a", 0, 0, 0.6086], ["Al", "4b", 0, 0.5, 0.2522]], "relaxed_in": "r²SCAN", "starting_structure": "a calculated one, made by putting other elements into a structure from the Materials Project or the Crystallography Open Database and relaxing it with the learned potential PET-OMat"}, "values": {"sites": {"Sr": {"Vzz_1e21_V_per_m2": 3.83, "asymmetry": 0.0, "isotope": "87Sr", "quadrupole_coupling_size_MHz": 28.2, "highest_NQR_line_MHz": 4.71}, "Au": {"Vzz_1e21_V_per_m2": -7.27, "asymmetry": 0.0, "Vzz_axis": "along c (towards a neighbouring Al)", "isotope": "197Au", "quadrupole_coupling_size_MHz": 96.1, "highest_NQR_line_MHz": 48.1}, "Al1": {"Vzz_1e21_V_per_m2": -0.59, "asymmetry": 0.0, "isotope": "27Al", "quadrupole_coupling_size_MHz": 2.09, "highest_NQR_line_MHz": 0.626}, "Al2": {"Vzz_1e21_V_per_m2": -1.38, "asymmetry": 0.32, "isotope": "27Al", "quadrupole_coupling_size_MHz": 4.91, "highest_NQR_line_MHz": 1.44}}}, "ground_state": {"method": "r²SCAN", "program": "dft", "energy_above_hull_meV_per_atom": 0, "magnetic_order": "none"}, "notes_on_the_results": {"notes": ["By Löwdin's projections in the DFT code, Au's d orbitals hold 9.56 electrons, and dxy + dx²−y² − (dxz + dyz)/2 − dz² is 0.00, with z along the axis of Vzz. These counts move charge from anions to cations, so they compare only between sites with like neighbours, and to about 0.03 electron. A positive imbalance makes Vzz more positive, but uneven p orbitals, which aren't counted, often outweigh it.", "The gradient at Au is less sure than the known error says. Those of linear gold(I) were 11 to 38% too small, and those of square-planar gold(III) up to 1.9 mm/s off, most of all where the measured one is near zero.", "At Sr, Al1 and Al2, a coarser mesh of k-points may change the gradient by up to a quarter, or by 0.04 × 10²¹ V/m² where it is small."]}, "run_times": {"this_property": ["r²SCAN single point with electric field gradients (5 atoms, 4,000 k-points): 68 s on 4 vCPUs (Intel Xeon).", "r²SCAN single point with electric field gradients on a coarser k-mesh as a check (5 atoms, 1,728 k-points): 33 s on 4 vCPUs (Intel Xeon).", "r²SCAN single point (5 atoms, 864 k-points): 15 s on 4 vCPUs (AMD EPYC).", "Together these used 7.7 vCPU-minutes."]}}